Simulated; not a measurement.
{"formula": "MgTiMo(PO4)3", "space_group": "R3c", "property": "magnetic ground state among collinear orders", "method": {"name": "r²SCAN+U (U = 1.4 eV on Ti and 2.7 eV on Mo)", "program": "dft", "known_error": "On oxides and halides with a U in our tests, it told rightly whether a magnet has a net moment or is an antiferromagnet in 158 of 184, missed measured ordered moments by 0.3 μB on average, and gave an order to 10 of 11 that really have none. Its competing phases and elements may have used any of our builds. Put on one zero, their energies agreed within 0.13 meV per atom in nine of ten, but about one magnetic run in fifty ended in another state."}, "notes": ["The moments are spins alone, and a site's is that within a sphere whose radius is about 0.4 of its atom's shortest bond. That holds only a third to three quarters of a 4d or 5d ion's spin.", "The gap in r²SCAN+U may be too narrow, but a U on Mo or W can also open a gap in a crystal that is really a metal."], "caution": "Some of these results are doubtful; see the notes after them.", "values": {"magnetic_order": "ferromagnetic", "kind_of_order_is_decided_in_this_method": false, "net_moment_μB_per_formula_unit": 3.0, "magnetisation_T": 0.16, "site_moments_μB": {"Ti": 0.04, "Mo": 1.65}, "list_of_orders": [{"order": "spins opposed in all of the Mo–Mo pairs at 6.08 Å", "energy_meV_per_magnetic_atom": 0.0}, {"order": "parallel spins", "energy_meV_per_magnetic_atom": 0}, {"order": "spins opposed in half of the Mo–Mo pairs at 6.08 Å", "energy_meV_per_magnetic_atom": 0.1}, {"order": "spins opposed in 1/3 of the Mo–Mo pairs at 6.08 Å", "energy_meV_per_magnetic_atom": 0.2}]}, "structure": {"cell": {"a": 8.663, "c": 20.751}, "sites": [["Mg", "6a", 0, 0, -0.0015], ["Ti", "6a", 0, 0, 0.1441], ["Mo", "6a", 0, 0, 0.3573], ["P", "18b", 0.0084, 0.3013, 0.2489], ["O", "18b", 0.0111, 0.1877, 0.9246], ["O", "18b", 0.0246, 0.2152, 0.3088], ["O", "18b", 0.1434, 0.4782, 0.8555], ["O", "18b", 0.1736, 0.4886, 0.2389]], "relaxed_in": "r²SCAN+U (U = 1.4 eV on Ti and 2.7 eV on Mo)", "starting_structure": "a calculated one from the Materials Project"}, "ground_state": {"method": "r²SCAN+U", "program": "dft", "energy_above_hull_meV_per_atom": 34}, "notes_on_the_results": {"notes": ["By their coarse meshes of k-points, the list's energies can be several meV off.", "The lowest orders that were compared lie within 1 meV per magnetic atom of each other, so in this method the crystal would order only below about 10 K, if at all, unless other pairs of spins couple more strongly.", "The magnetic order is undecided, since the lowest states are too close to rank with confidence. One of them has opposed spins and no net moment, and the values are for another.", "This is the lowest state found from six collinear starts. The list's distances and energies, per Mo, are from rougher runs with fewer k-points, on the structure relaxed from parallel spins. With the full k-points, and relaxed only where that promised a gain, the best other state lies within 0.1 meV per Mo of it. The gap depends on the order: in r²SCAN+U and on the same k-points, another state, with opposed spins and no net moment, has a gap that is 0.17 eV wider. The list leaves out further states, from +0.2 up."]}}